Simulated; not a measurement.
{"formula": "TiWO4", "space_group": "Cmmm", "property": "relaxed structure and formation energy", "method": {"name": "r²SCAN+U (U = 1.4 eV on Ti and 3 eV on W)", "program": "dft", "known_error": "On oxides and halides with a U in our tests, it missed measured formation enthalpies by 0.03 eV per atom and volumes by 1% on average. Its competing phases and elements may have used any of our builds. Put on one zero, their energies agreed within 0.13 meV per atom in nine of ten, but about one magnetic run in fifty ended in another state."}, "notes": ["The values with spin–orbit coupling rest on a further run, with no atom moved and the spins started along c. All the others leave it out.", "The hull is built from a list of measured and predicted phases of these elements, in the same method. Most of those were relaxed by a learned potential and then loosely by DFT, which in a few left the potential's cell as it was.", "The energies of the metals with a U, and of O₂, F₂ and Cl₂, each have a shift that is fitted to measured formation enthalpies.", "A label such as O1 counts that element's sites, in the structure's order.", "The formation energy is relative to Ti's fitted energy, W's fitted energy and O₂'s fitted energy.", "Its gap is called direct or indirect in the zone of the magnetic cell, which is 4 times as large as the crystal's primitive cell and folds its bands.", "The formation energy isn't corrected for spin–orbit coupling.", "The gap in r²SCAN+U may be too narrow, but a U on Mo or W can also open a gap in a crystal that is really a metal.", "The magnetic orders were compared without spin–orbit coupling, which is strong on W, and can change which is lowest.", "r²SCAN+U can choose the wrong magnetic order, or give one to a crystal that really has none."], "caution": "Some of these results are doubtful; see the notes after them.", "structure": {"cell": {"a": 6.565, "b": 6.678, "c": 3.023}, "sites": [["Ti", "2a", 0, 0, 0], ["W", "2c", 0.5, 0, 0.5], ["O", "4h", 0.195, 0, 0.5], ["O", "4i", 0, 0.2913, 0]], "relaxed_in": "r²SCAN+U (U = 1.4 eV on Ti and 3 eV on W)", "before_relaxation": {"source": "a calculated one from the Alexandria database", "space_group": "Cmmm", "cell": {"a": 6.642, "b": 6.672, "c": 3.131}, "sites": [["Ti", "2a", 0, 0, 0], ["W", "2c", 0.5, 0, 0.5], ["O", "4h", 0.1909, 0, 0.5], ["O", "4i", 0, 0.2937, 0]]}}, "values": {"formation_energy_eV_per_atom": -2.626, "energy_above_hull_meV_per_atom": 19, "band_gap_eV": 0.66, "gap_is_direct": false, "least_direct_gap_eV": 0.93, "density_g_per_cm3": 7.41, "volume_Å3_per_atom": 11.04, "magnetic_order": "antiferromagnetic", "kind_of_order_is_decided_in_this_method": true, "net_moment_μB_per_formula_unit": 0.0, "band_gap_with_spin_orbit_eV": 0.67, "dimensions_of_bonding": 3, "is_polar": false, "nearest_neighbours_Å": {"Ti–O": 1.95, "W–O": 2.0}, "neighbours": {"Ti": "6 O (2 at 1.95 and 4 at 1.98 Å) [TiO₆ octahedron, angles 81 to 99°]", "W": "6 O (2 at 2.00 and 4 at 2.06 Å) [WO₆ octahedron, angles 85 to 95°]", "O1": "2 Ti at 1.98 Å and 1 W at 2.00 Å", "O2": "1 Ti at 1.95 Å and 2 W at 2.06 Å"}, "shortest_distances_of_other_pairs_Å": {"Ti–Ti": 3.02, "W–W": 3.02, "Ti–W": 3.61}, "lowest_mixture_of_other_formulas": [{"formula": "TiO2", "space_group": "I4_1/amd", "share_of_atoms": 0.5, "formation_energy_eV_per_atom": -3.301, "structure_is_from": "the Materials Project"}, {"formula": "WO2", "space_group": "P4_2/mnm", "share_of_atoms": 0.5, "formation_energy_eV_per_atom": -1.988, "structure_is_from": "the Materials Project"}], "energy_above_that_mixture_meV_per_atom": 19}, "notes_on_the_results": {"notes": ["DFT reaches this structure both by itself and after a learned potential has taken the relaxation's first steps. Its relaxation looked for no distortion of lower symmetry, except any that an order of spins or orbitals brings. A separate calculation of its harmonic phonons, in the same method, gave an imaginary mode. That may mean that the crystal would distort at 0 K, but in a metal or a magnet it can also be only an error of that calculation. These values are for the structure as given.", "Through its 6 O, Ti shares edges with 2 Ti, and corners with 8 W. Through its 6 O, W shares edges with 2 W, and corners with 8 Ti.", "Another structure of this formula, one from the Materials Project in space group P2/m, lies 6 meV per atom below the crystal. That structure has a formation energy of −2.631 eV per atom and 11.0 Å³ per atom, and is listed with 18 atoms in its primitive cell. On its own mesh of k-points, that structure's gap is 1.0 eV in r²SCAN+U (a full calculation may find another magnetic order, and a gap that differs by about 1 eV).", "The TiO₂ in the mixture lies 8 meV per atom below its usual form, which is in space group P4_2/mnm (COD 9001681).", "In rougher runs, whose k-points may differ, another magnetic order lies only 2.3 meV per W above the one that is given, and has a gap in r²SCAN+U that is about 0.4 eV narrower.", "Against the structure on which the magnetic orders were first compared, the lowest one's relaxation strains the crystal by up to 2.9% and shifts atoms by up to 0.04 Å.", "Occupations of the d shells' natural orbitals, out of 1 for each spin, with U = 1.4 eV on Ti and 3 eV on W: Ti, 0.30 × 2, 0.20, 0.15, 0.12 in both spins; W, majority 0.94 × 2, 0.34, 0.32, 0.23 and minority 0.32, 0.30, 0.19, 0.16, 0.15.", "The electrons with a U may settle in several states, and this is the lowest that a search found in this cell.", "A U works against bonds between atoms of Mo or W, and favours moments in their place. In our tests the U stretched the Mo–Mo pairs of four halides 0.6 to 0.7 Å beyond their measured lengths, which r²SCAN alone missed by 0.2 to 0.3. It stretched two other crystals' by 0.2, and left several as they were. In this crystal, atoms of Mo or W have moments, and their polyhedra share edges or faces. Not all such neighbours really bond. But if these do, their moments, their couplings and the gap may be false, and a form with shorter bonds may be more stable. An oxide may also seem much more stable than it is: of 36 with such moments, the U lowered the energy above the hull in 28, and by over 100 meV per atom in 11."]}, "run_times": {"relaxation_and_ground_state": ["The learned potential PET-MAD, first guess at the structure, which DFT may not use (6 atoms): 15 s on 4 vCPUs (AMD EPYC).", "r²SCAN+U single point, 37 runs: from 7 s (6 atoms, 64 k-points, spin-polarised, light settings) to 3.1 min (6 atoms, 1,296 k-points, spin-polarised) on 4 vCPUs, summing to 15 min.", "r²SCAN+U single point, 11 runs (spin-polarised): from 9 s (24 atoms, 96 k-points, light settings) to 46 s (24 atoms, 100 k-points, light settings) on 16 vCPUs (AMD EPYC), summing to 3.0 min.", "r²SCAN+U search for the lowest filling of the orbitals, 4 runs (spin-polarised, light settings): from 26 s (24 atoms, 3×3×3 k-mesh) to 92 s (6 atoms, 45 k-points) on 4 vCPUs (AMD EPYC), summing to 3.2 min.", "r²SCAN+U relaxation, 12 runs: from 11 s (6 atoms, 512 k-points, spin-polarised, 4 steps) to 43 s (24 atoms, 100 k-points, spin-polarised, 10 steps) on 16 vCPUs (AMD EPYC), summing to 4.4 min.", "r²SCAN+U relaxation (6 atoms, 192 k-points, spin-polarised, 5 steps): 17 s on 4 vCPUs (AMD EPYC).", "r²SCAN+U single point (6 atoms, 384 k-points, light settings): 14 s on 4 vCPUs (Intel Xeon).", "r²SCAN+U single point with band energies, 4 runs (24 atoms, spin-polarised): from 13 s (48 k-points, bands at 11 k-points) to 33 s (192 k-points, bands at 83 k-points) on 16 vCPUs (AMD EPYC), summing to 93 s.", "r²SCAN+U+SOC single point with band energies (24 atoms, 48 k-points, bands at 11 k-points): 3.1 min on 16 vCPUs (AMD EPYC).", "Together these used 4.5 vCPU-hours."]}}